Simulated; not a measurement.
{"formula": "ZrTi2NiPd3As4", "space_group": "Pm", "property": "relaxed structure and formation energy", "method": {"name": "r²SCAN", "program": "dft", "known_error": "On compounds other than oxides and halides in our tests, it missed measured formation enthalpies by 0.06 eV per atom and volumes by 1.6% on average. Its competing phases and elements may have used any of our builds. Put on one zero, their energies agreed within 0.13 meV per atom in nine of ten, but about one magnetic run in fifty ended in another state."}, "notes": ["A learned potential took the relaxation's first steps, and DFT finished it. No distortion of lower symmetry was looked for, except any that an order of spins or orbitals brings, so the crystal may be unstable against one.", "The hull is built from a list of measured and predicted phases of these elements, in the same method. Most of those were relaxed by a learned potential and then loosely by DFT, which in a few left the potential's cell as it was.", "In our tests the cohesive energies of 22 transition metals missed by 0.4 eV per atom on average, and a compound carries its elements' errors in proportion.", "The states at the Fermi level are averaged over about 0.1 eV.", "A label such as Ti1 counts that element's sites, in the structure's order.", "The formation energy is relative to ω-Zr (lower in r²SCAN than its usual form), ω-Ti (lower in r²SCAN than its usual form), ferromagnetic fcc Ni, fcc Pd (ferromagnetic in r²SCAN, unlike the real metal; the moments lower that metal by about 10 meV per Pd atom) and black As (not its usual form).", "Our list of phases has no other structure of this formula, so none was compared."], "structure": {"cell": {"a": 6.452, "b": 3.816, "c": 7.431, "beta": 90.46}, "sites": [["Zr", "1a", 0, 0, 0], ["Ti", "1a", 0.493, 0, 0.1383], ["Ti", "1b", 0.9217, 0.5, 0.621], ["Ni", "1a", 0.087, 0, 0.371], ["Pd", "1a", 0.593, 0, 0.7459], ["Pd", "1b", 0.3033, 0.5, 0.8798], ["Pd", "1b", 0.8324, 0.5, 0.2561], ["As", "1a", 0.1959, 0, 0.6689], ["As", "1a", 0.6912, 0, 0.4331], ["As", "1b", 0.2344, 0.5, 0.2237], ["As", "1b", 0.7033, 0.5, 0.9382]], "relaxed_in": "r²SCAN", "before_relaxation": {"source": "a calculated one from the Open Quantum Materials Database", "space_group": "Pm", "cell": {"a": 6.453, "b": 3.845, "c": 7.487, "beta": 90.42}, "sites": [["Zr", "1a", 0, 0, 0], ["Ti", "1a", 0.4919, 0, 0.1374], ["Ti", "1b", 0.9235, 0.5, 0.6238], ["Ni", "1a", 0.0864, 0, 0.3727], ["Pd", "1a", 0.598, 0, 0.7475], ["Pd", "1b", 0.3049, 0.5, 0.8777], ["Pd", "1b", 0.8284, 0.5, 0.2593], ["As", "1a", 0.1984, 0, 0.6693], ["As", "1a", 0.687, 0, 0.4339], ["As", "1b", 0.2326, 0.5, 0.2219], ["As", "1b", 0.7031, 0.5, 0.9407]]}}, "values": {"formation_energy_eV_per_atom": -0.787, "energy_above_hull_meV_per_atom": 27, "cohesive_energy_eV_per_atom": 4.74, "band_gap_eV": 0.0, "states_at_fermi_level_per_eV_per_atom": 0.18, "unenhanced_sommerfeld_coefficient_mJ_per_K2_per_mol_of_atoms": 0.43, "density_g_per_cm3": 7.85, "volume_Å3_per_atom": 16.63, "magnetic_order": "none", "dimensions_of_bonding": 3, "is_polar": true, "nearest_neighbours_Å": {"Ni–As": 2.32, "Pd–As": 2.41, "Ti–As": 2.53, "Zr–As": 2.74}, "neighbours": {"Zr": "5 As (2 at 2.74, 1 at 2.78 and 2 at 2.94 Å), 1 Ni at 2.81 Å, 5 Pd (2 at 2.88, 2 at 2.91 and 1 at 3.22 Å) and 4 Ti (1 at 3.33 and 3 at 3.44 Å) [1 more As at 3.80 Å]", "Ti1": "5 As (1 at 2.53, 2 at 2.62 and 2 at 2.78 Å), 5 Pd (2 at 2.96, 1 at 2.99 and 2 at 3.03 Å), 1 Ni at 3.15 Å and 2 Zr at 3.33 and 3.44 Å", "Ti2": "5 As (2 at 2.62, 1 at 2.76 and 2 at 2.79 Å), 4 Pd (1 at 2.77, 2 at 3.01 and 1 at 3.11 Å), 2 Ni at 2.87 Å and 2 Zr at 3.44 Å [1 more As at 3.59 Å]", "Ni": "4 As (1 at 2.32, 2 at 2.40 and 1 at 2.60 Å), 2 Pd at 2.65 Å, 1 Zr at 2.81 Å and 2 Ti at 2.87 Å", "Pd1": "4 As (1 at 2.41, 2 at 2.48 and 1 at 2.62 Å), 2 Pd at 2.86 Å, 3 Ti (1 at 2.99 and 2 at 3.01 Å) and 1 Zr at 3.22 Å [PdAs₄ tetrahedron, angles 93 to 119°]", "Pd2": "4 As (2 at 2.56, 1 at 2.60 and 1 at 2.61 Å), 2 Pd at 2.86 Å, 2 Zr at 2.88 Å and 3 Ti (2 at 2.96 and 1 at 3.11 Å)", "Pd3": "4 As (2 at 2.49, 1 at 2.50 and 1 at 2.61 Å), 2 Ni at 2.65 Å, 3 Ti (1 at 2.77 and 2 at 3.03 Å) and 2 Zr at 2.91 Å [PdAs₄ tetrahedron, angles 100 to 115°]", "As1": "1 Ni at 2.32 Å, 3 Pd (2 at 2.56 and 1 at 2.62 Å), 2 Ti at 2.62 Å and 1 Zr at 2.78 Å", "As2": "3 Pd (1 at 2.41 and 2 at 2.49 Å), 3 Ti (1 at 2.53 and 2 at 2.79 Å) and 1 Ni at 2.60 Å", "As3": "2 Ni at 2.40 Å, 2 Pd at 2.60 and 2.61 Å, 2 Ti at 2.62 Å and 2 Zr at 2.94 Å", "As4": "4 Pd (2 at 2.48, 1 at 2.50 and 1 at 2.61 Å), 2 Zr at 2.74 Å and 3 Ti (1 at 2.76 and 2 at 2.78 Å)"}, "shortest_distances_of_other_pairs_Å": {"Zr–Zr": 3.82, "Ti–Ti": 3.82, "Ni–Ni": 3.82}, "lowest_mixture_of_other_formulas": [{"formula": "Ti3Ni2Pd2As4", "space_group": "Pm", "share_of_atoms": 0.5, "formation_energy_eV_per_atom": -0.757, "structure_is_from": "OQMD"}, {"formula": "Zr3Pd4As4", "space_group": "Pm", "share_of_atoms": 0.315, "formation_energy_eV_per_atom": -0.934, "structure_is_from": "OQMD"}, {"formula": "TiAs", "space_group": "P6_3/mmc", "share_of_atoms": 0.091, "formation_energy_eV_per_atom": -1.06, "structure_is_from": "the Materials Project"}, {"formula": "Pd5As2", "space_group": "P6_3", "share_of_atoms": 0.059, "formation_energy_eV_per_atom": -0.376, "structure_is_by_analogy": true}, {"formula": "ZrPd5As", "space_group": "P4/mmm", "share_of_atoms": 0.035, "formation_energy_eV_per_atom": -0.662, "structure_is_from": "Alexandria"}], "energy_above_that_mixture_meV_per_atom": 27}, "notes_on_the_results": {"notes": ["Through its 5 As, Zr shares edges with 2 Zr, 4 Ti, 1 Ni and 5 Pd, and corners with 4 Ti, 3 Ni and 5 Pd. Through its 5 As, Ti1 shares edges with 2 Zr, 2 Ti, 1 Ni and 5 Pd, and corners with 4 Zr, 4 Ti (Ti–As–Ti 134 to 135°), 3 Ni and 5 Pd. Through its 5 As, Ti2 shares edges with 2 Zr, 2 Ti, 2 Ni and 4 Pd, and corners with 4 Ti (Ti–As–Ti 134 to 135°) and 8 Pd. Through its 4 As, Ni shares edges with 1 Zr, 3 Ti and 2 Pd, and corners with 3 Zr, 3 Ti, 2 Ni (Ni–As–Ni 105°) and 6 Pd. Through its 4 As, Pd1 shares edges with 1 Zr, 3 Ti and 2 Pd, and corners with 3 Zr, 5 Ti, 2 Ni and 6 Pd (Pd–As–Pd 100 to 129°). Through its 4 As, Pd2 shares edges with 2 Zr, 3 Ti and 2 Pd, and corners with 2 Zr, 3 Ti, 4 Ni and 4 Pd (Pd–As–Pd 96 to 119°). Through its 4 As, Pd3 shares edges with 2 Zr, 3 Ti and 2 Ni, and corners with 5 Ti and 8 Pd (Pd–As–Pd 100 to 129°).", "No lower state came from starting with parallel or opposed spins.", "It has no gap, as the valence and conduction bands overlap, by at least 0.22 eV."]}, "run_times": {"relaxation_and_ground_state": ["The learned potential PET-OMat, first guess at the structure, which DFT may not use (11 atoms): 9 s on 4 vCPUs (Intel Xeon).", "r²SCAN single point, 4 runs (11 atoms): from 20 s (180 k-points, light settings) to 26 s (54 k-points, spin-polarised) on 4 vCPUs (AMD EPYC), summing to 95 s.", "r²SCAN single point, 8 runs: from 15 s (11 atoms, 192 k-points, spin-polarised, light settings) to 49 s (22 atoms, 96 k-points, spin-polarised, light settings) on 16 vCPUs (AMD EPYC), summing to 3.6 min.", "r²SCAN relaxation (11 atoms, 210 k-points, 6 steps): 20 s on 16 vCPUs (AMD EPYC).", "r²SCAN single point with band energies, 3 runs (11 atoms, 240 k-points): from 14 s (bands at 30 k-points) to 59 s (bands at 1,110 k-points) on 16 vCPUs (AMD EPYC), summing to 1.7 min.", "r²SCAN single point with band energies (11 atoms, 240 k-points, bands at 10 k-points): 40 s on 4 vCPUs (AMD EPYC).", "Together these used 1.7 vCPU-hours."]}}